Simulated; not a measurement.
{"formula": "CuGaCr4S8", "space_group": "F-43m", "property": "piezoelectric response", "method": {"name": "r²SCAN, from the Berry phases and stresses of strained cells, the Born charges and the vibrations at Γ, at 0 K, with those charges from Berry phases, and with the electronic permittivity in HSE06, in its magnetic order and averaged over that order's domains", "program": "dft", "known_error": "In our tests of r²SCAN on three crystals like wurtzite, d₃₃ was 2 to 20% from the measured one, and a soft crystal's coefficients, or those whose electrons' and atoms' parts largely cancel, can be much further off; none of those tests was on a magnet."}, "notes": ["Perturbation theory here doesn't take r²SCAN with spin, so the electronic permittivity, on which k² and g rest in part, is HSE06's. In our tests HSE06's electronic permittivity was 5% below the measured one in MnO, and 7 to 25% below PBEsol+U's in four oxides.", "The coefficients are the independent ones of one structural domain, in Voigt's notation, with x along a and y in the plane of a and b. e is for a held strain, and d for a free crystal. Both change sign in the inverted crystal.", "The remaining notes are on the crystal's structure and ground state.", "r²SCAN can choose the wrong magnetic order, or give one to a crystal that really has none."], "caution": "Some of these results are doubtful; see the notes after them.", "structure": {"cell": {"a": 9.942}, "sites": [["Cu", "4a", 0, 0, 0], ["Ga", "4c", 0.25, 0.25, 0.25], ["Cr", "16e", 0.6283, 0.6283, 0.6283], ["S", "16e", 0.3831, 0.3831, 0.3831], ["S", "16e", 0.8669, 0.8669, 0.8669]], "relaxed_in": "r²SCAN", "starting_structure": "a calculated one from the Materials Project"}, "values": {"largest_longitudinal_e_C_per_m2": 0.05, "largest_longitudinal_d_pC_per_N": 0.4, "largest_shear_d_pC_per_N": 0.8, "size_of_hydrostatic_d_pC_per_N": 0.0, "largest_longitudinal_g_mV_m_per_N": 4.8, "largest_thickness_coupling_k2_percent": 0.0, "largest_shear_thickness_coupling_k2_percent": 0.0, "largest_clamped_film_e31f_C_per_m2": 0.04, "largest_harvesting_figure_GPa": 0.02, "e_C_per_m2": {"e14": -0.04}, "d_pC_per_N": {"d14": -0.8}, "elastic_constants_GPa": {"C11": 151, "C12": 70.3, "C44": 53.9}}, "ground_state": {"method": "r²SCAN", "program": "dft", "energy_above_hull_meV_per_atom": 0, "magnetic_order": "antiferromagnetic"}, "notes_on_the_results": {"notes": ["The longitudinal e is largest in size along [111], at −0.05 C/m². Of that, −0.15 comes from the electrons with the atoms held, and +0.10 from the atoms' shifts, to which the vibration at 353 cm⁻¹ (82% S, by kinetic energy) gives +0.11.", "A plate's most nearly longitudinal thickness vibration has a coupling k² of under 0.1%, however the plate is cut. A shear thickness vibration's k² is under 0.1% in any cut.", "In a film that its substrate holds in the plane, the transverse coefficient e₃₁,f, which is the charge on its faces for a stretch in the plane, is up to 0.04 C/m² in size, with the film's normal along (x, y, z) = (0.49, 0.49, 0.73). The harvesting figure e₃₁,f²/ε is under 0.1 GPa.", "In size, the largest longitudinal d is 0.4 pC/N, along [111]. The largest voltage coefficient g of a plate with electrodes on its faces, which is d over the free crystal's permittivity, both along its normal, is 4.8 mV m/N, along [111]. The largest shear coefficient of any cut is 0.8 pC/N in size, with the field along [001], and the shear in the plane normal to the field. The crystal isn't polar, so an equal pressure on all sides gives no polarisation.", "No total e here reaches 0.1 C/m², and two programs' values can differ by 0.02 C/m², so e and the figures that follow from it are rough.", "For comparison, the crystal was relaxed again and calculated wholly in PBEsol, with a U of 2.8 eV on Cr. Its volume there is 1.2% smaller. Its gap on the k-mesh is then 0.94 eV. That gives a largest longitudinal e of 0.01 C/m² and d of 0.1 pC/N. That relaxation, and any run in PBEsol with phonons or Berry phases, count in this record's times, but not in its values.", "The remaining notes are on the crystal's structure and ground state.", "Without a U, the gap in r²SCAN of a compound with moments on an open d shell can be several times too narrow."]}, "run_times": {"this_property": ["r²SCAN finite-difference Γ-point phonons with their ground state (28 atoms, 64 k-points, spin-polarised): 14 min on 16 vCPUs (AMD EPYC).", "r²SCAN single point with Berry-phase polarisation, 22 runs (28 atoms, spin-polarised): from 39 s (144 k-points) to 3.5 min (245 k-points) on 16 vCPUs (AMD EPYC), summing to 38 min.", "HSE06 single point (28 atoms, 3×3×3 k-mesh, spin-polarised): 93 s on 16 vCPUs (AMD EPYC).", "HSE06 DFPT permittivity and Born charges with their ground state (28 atoms, 3×3×3 k-mesh, further k-points of its own for the field's response, spin-polarised): 31 min on 32 vCPUs (AMD EPYC).", "PBEsol+U single point (28 atoms, 36 k-points, spin-polarised): 35 s on 4 vCPUs (AMD EPYC).", "PBEsol+U single point, 2 runs (28 atoms, spin-polarised): 20 s (96 k-points) and 24 s (128 k-points) on 16 vCPUs (AMD EPYC).", "PBEsol+U relaxation (28 atoms, 36 k-points, spin-polarised, 5 steps): 23 s on 16 vCPUs (AMD EPYC).", "PBEsol+U single point with band energies, 2 runs (28 atoms, 96 k-points, spin-polarised): 23 s (bands at 3 k-points) and 42 s (bands at 39 k-points) on 16 vCPUs (AMD EPYC).", "PBEsol+U DFPT Γ-point phonons, permittivity and Born charges with their ground state (28 atoms, 64 k-points, further k-points of its own for the field's response, spin-polarised): 6.0 min on 16 vCPUs (AMD EPYC).", "PBEsol+U single point with Berry-phase polarisation, 5 runs (28 atoms, 245 k-points, spin-polarised): 42 s to 1.7 min each on 16 vCPUs, summing to 5.5 min.", "Together these used 35 vCPU-hours."]}}